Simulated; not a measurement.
{"formula": "CaWO4", "space_group": "I4_1/a", "property": "a structure, formation energy and energy above competing phases from up to four learned potentials", "method": {"name": "a look by learned potentials, starting from the crystal as relaxed in r²SCAN", "program": "UPET 0.3.1; MACE 0.3.16; ASE 3.30", "run_in": "the learned potential PET-MAD", "as_run": ["Learned potentials relaxed the crystal again, with its symmetry kept, so the structure and all values here come from their relaxations and not from DFT's. They give no moments and no gap. This is PET-MAD's structure."], "in_general": "Up to four learned potentials, and not DFT, relax the crystal, its elements and its likeliest competing phases: PET-MAD 1.6 and PET-OMATPES, which learned r²SCAN, and PET-OMat and MACE-MPA-0, which learned PBE. The first that suits it gives the values. None has dispersion or tells magnetic orders apart. For nine in ten dense, nonmagnetic crystals, volume was within 1% of r²SCAN's, and energy above competing phases within 25 meV per atom. ASE relaxes each structure, and our own scripts compare their energies. A gas is taken as a solid, with a fixed correction to r²SCAN's gas in the potentials that learned that functional."}, "notes": ["potential | learned from | space group | volume (Å³ per atom) | formation energy (eV per atom) | height above the lowest mixture (meV per atom) | height above the formula's lowest other listed structure (meV per atom)", "Fixed settings of the potentials' relaxations of a crystal and its competing phases, unless a run says otherwise: BFGS moves the atoms and the cell together, in steps of up to 0.15 Å, until the forces are under 0.003 eV/Å or ten energies in a row lie within 0.04 meV per atom. It stops after 300 steps, or fewer in a cell of over 20 atoms, and has then settled only if its energy moved by under 2 meV per atom in the last fifth of those steps."], "values": {"volume_in_a_learned_potential_at_its_own_relaxed_structure_in_Å³_per_atom": 13.02, "formation_energy_in_a_learned_potential_at_its_own_relaxed_structures_in_eV_per_atom": -2.882, "energy_above_competing_phases_in_a_learned_potential_at_its_own_relaxed_structures_in_meV_per_atom": -141}, "structure": {"origin_choice": 2, "cell": {"a": 5.241, "c": 11.345}, "sites": [["Ca", "4a", 0, 0.25, 0.125], ["W", "4b", 0, 0.25, 0.625], ["O", "16f", 0.1539, 0.0086, 0.7109]], "relaxed_in": "r²SCAN", "starting_structure": "a measured one from the Crystallography Open Database"}, "notes_on_the_results": {"notes": ["Learned potentials relaxed the crystal again, with its symmetry kept, so the structure and all values here come from their relaxations and not from DFT's. They give no moments and no gap. This is PET-MAD's structure.", "Relaxed CaWO₄: space group I4_1/a, 12 atoms in the primitive cell, 13.02 Å³ per atom, 6.12 g/cm³", "{\"group\": \"I4_1/a\", \"origin\": 2, \"cell\": {\"a\": 5.236, \"c\": 11.4}, \"sites\": [[\"Ca\", \"4a\", 0, 0.25, 0.125], [\"W\", \"4b\", 0, 0.25, 0.625], [\"O\", \"16f\", 0.1523, 0.0071, 0.7101]]}", "Neighbours: Ca has 8 O (4 at 2.45 and 4 at 2.46 Å) [CaO₈ triangular dodecahedron]. W has 4 O at 1.79 Å [WO₄ tetrahedron, angles 107 to 114°]. O has 1 W at 1.79 Å and 2 Ca at 2.45 and 2.46 Å. The shortest Ca–W distance is 3.70 Å, Ca–Ca 3.87 Å and W–W 3.87 Å.", "PET-MAD | r²SCAN | I4_1/a | 13.02 | −2.882 | −141 | −31", "PET-OMATPES | r²SCAN | I4_1/a | 13.07 | −2.820 | −122 | −26", "PET-OMat | PBE | I4_1/a | 13.57 | not given | not given | 40", "MACE-MPA-0 | PBE | I4_1/a | 13.71 | not given | not given | 21", "Each potential's energies are on its own scale. It relaxed the elements too, and the listed phases that were likeliest to compete: 11 compounds of other formulas and one other structure of this formula. In PET-MAD the energy above these competing phases is −141 meV per atom, which is the height above the mixture.", "PET-OMat and MACE-MPA-0 learned the oxides and fluorides of W with a Hubbard U and the metal without, so those energies can't be compared. Given the above, the following numbers count as no result, and can be far off. PET-OMat gave a formation energy of −1.522 eV per atom and a height of −29 meV per atom above the lowest mixture. MACE-MPA-0 gave a formation energy of −1.466 eV per atom and a height of −47 meV per atom above the lowest mixture.", "In PET-MAD and PET-OMATPES, the lowest mixture is 67% Ca₂WO₅ (from the Materials Project, space group P2_1/c) and 33% WO₃ (from the Materials Project, space group Pbcn), by atoms. In PET-OMat, it is 67% Ca₂WO₅ (from the Materials Project, space group P2_1/c) and 33% WO₃ (from the Materials Project, space group Pm-3m, relaxed from P4/nmm), by atoms. In MACE-MPA-0, it is 67% Ca₂WO₅ (from the Materials Project, space group P2_1/c) and 33% WO₃ (from the Materials Project, space group P-1), by atoms. In each potential, the formula's lowest other listed structure is CaWO₄ (structure by analogy, space group P2/c).", "Relaxing the crystal took 15 steps in PET-MAD, 16 steps in PET-OMATPES (from PET-MAD's result), 11 steps in PET-OMat and 13 steps in MACE-MPA-0."]}, "run_times": {"this_calculation": ["The learned potentials MACE-MPA-0, PET-MAD, PET-OMat and PET-OMATPES, relaxation in each, 19 runs: from 26 s (1 atom) to 1.7 min (56 atoms) on 4 vCPUs (AMD EPYC), summing to 17 min."]}}